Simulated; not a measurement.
{"series": "Ions by the loss of Br from GaH₃₋ₙBrₙ, in the gas", "what_changes": "the number of H ligands that Br replaces, n", "about": "These values are gathered from the members' own records, and the series may have further members that aren't given here. A pair of members is compared in the methods that have both. The methods disagree on it if two put it in opposite orders, each by more than any stated margin, and it's otherwise too close to tell if one is within that margin. Signs are counted likewise. A percentage is null where the mean size is within the margin. Agreement between methods doesn't show that they're right.", "quantities": [{"quantity": "the threshold at 0 K of dissociative attachment, with the electron on what is lost, in eV", "methods_and_checks": ["A threshold is the least energy that an electron has to bring for the parts at rest, with no barrier or resonance calculated, and a negative one means that the step gives out energy. Single points in PySCF, in a triple-zeta basis with diffuse functions (quadruple zeta for CCSD(T)), on ωB97X-D3(BJ) structures, with a shared spin–orbit shift and, unless the value is vertical, zero-point energy. A member may never have been made. Each ion has the lowest form that any start reached. Other isomers weren't searched for, and may lie lower. Thresholds of attachment aren't checked against measurements."], "members": [{"member": "e⁻ + GaH2Br → GaH2 + Br⁻", "ωB97M-V": 0.66, "PBE0-D3(BJ)": 0.69, "r²SCAN-D4": 0.65, "B2GP-PLYP-D3(BJ)": 0.74, "CCSD(T)": 0.7}, {"member": "e⁻ + GaHBr2 → GaHBr + Br⁻", "ωB97M-V": 0.41, "PBE0-D3(BJ)": 0.43, "r²SCAN-D4": 0.38, "B2GP-PLYP-D3(BJ)": 0.49, "CCSD(T)": 0.48}, {"member": "e⁻ + GaBr3 → GaBr2 + Br⁻", "ωB97M-V": 0.16, "PBE0-D3(BJ)": 0.18, "r²SCAN-D4": 0.14, "B2GP-PLYP-D3(BJ)": 0.25, "CCSD(T)": 0.25}], "agreement": {"margin": 0.05, "all methods": {"on_each_member's_sign": {"agree": 3, "disagree": 0}, "on_each_pair's_order": {"agree": 3, "disagree": 0}}, "PBE0-D3(BJ) against ωB97M-V": {"on_each_member's_sign": {"agree": 3, "disagree": 0}, "on_each_pair's_order": {"agree": 3, "disagree": 0}, "mean_difference": 0.0233, "mean_absolute_difference_as_percent_of_the_mean_size": 5.7, "mean_absolute_difference_in_changes_between_members_as_percent_of_their_mean_size": 2.0}, "r²SCAN-D4 against ωB97M-V": {"on_each_member's_sign": {"agree": 3, "disagree": 0}, "on_each_pair's_order": {"agree": 3, "disagree": 0}, "mean_difference": -0.02, "mean_absolute_difference_as_percent_of_the_mean_size": 4.9, "mean_absolute_difference_in_changes_between_members_as_percent_of_their_mean_size": 4.0}, "B2GP-PLYP-D3(BJ) against ωB97M-V": {"on_each_member's_sign": {"agree": 3, "disagree": 0}, "on_each_pair's_order": {"agree": 3, "disagree": 0}, "mean_difference": 0.0833, "mean_absolute_difference_as_percent_of_the_mean_size": 20.3, "mean_absolute_difference_in_changes_between_members_as_percent_of_their_mean_size": 2.0}, "CCSD(T) against ωB97M-V": {"on_each_member's_sign": {"agree": 3, "disagree": 0}, "on_each_pair's_order": {"agree": 3, "disagree": 0}, "mean_difference": 0.0667, "mean_absolute_difference_as_percent_of_the_mean_size": 16.3, "mean_absolute_difference_in_changes_between_members_as_percent_of_their_mean_size": 10.0}}}, {"quantity": "the threshold at 0 K of dissociative ionisation, in eV", "methods_and_checks": ["A threshold is the least energy that an electron has to bring for the parts at rest, with no barrier or resonance calculated, and a negative one means that the step gives out energy. Single points in PySCF, in a triple-zeta basis with diffuse functions (quadruple zeta for CCSD(T)), on ωB97X-D3(BJ) structures, with a shared spin–orbit shift and, unless the value is vertical, zero-point energy. A member may never have been made. Each ion has the lowest form that any start reached. Other isomers weren't searched for, and may lie lower. The check that follows covers only the members that are marked as within it. On 16 measured thresholds of dissociative ionisation (of halomethanes, three hydrides and three carbonyls), ωB97M-V is off by a mean of 0.25 eV (2.1%), which passes the limit of 3% that was set beforehand, as do its trends."], "members": [{"member": "e⁻ + GaH2Br → GaH2⁺ + Br + 2 e⁻", "ωB97M-V": 10.85, "PBE0-D3(BJ)": 10.99, "r²SCAN-D4": 11.14, "B2GP-PLYP-D3(BJ)": 10.93, "CCSD(T)": 10.96}, {"member": "e⁻ + GaHBr2 → GaHBr⁺ + Br + 2 e⁻", "ωB97M-V": 11.01, "PBE0-D3(BJ)": 11.12, "r²SCAN-D4": 11.24, "B2GP-PLYP-D3(BJ)": 11.08, "CCSD(T)": 11.12}, {"member": "e⁻ + GaBr3 → GaBr2⁺ + Br + 2 e⁻", "ωB97M-V": 11.22, "PBE0-D3(BJ)": 11.3, "r²SCAN-D4": 11.41, "B2GP-PLYP-D3(BJ)": 11.26, "CCSD(T)": 11.31}], "agreement": {"margin": 0.05, "all methods": {"on_each_member's_sign": {"agree": 3, "disagree": 0}, "on_each_pair's_order": {"agree": 3, "disagree": 0}}, "PBE0-D3(BJ) against ωB97M-V": {"on_each_member's_sign": {"agree": 3, "disagree": 0}, "on_each_pair's_order": {"agree": 3, "disagree": 0}, "mean_difference": 0.11, "mean_absolute_difference_as_percent_of_the_mean_size": 1.0, "mean_absolute_difference_in_changes_between_members_as_percent_of_their_mean_size": 16.2}, "r²SCAN-D4 against ωB97M-V": {"on_each_member's_sign": {"agree": 3, "disagree": 0}, "on_each_pair's_order": {"agree": 3, "disagree": 0}, "mean_difference": 0.237, "mean_absolute_difference_as_percent_of_the_mean_size": 2.1, "mean_absolute_difference_in_changes_between_members_as_percent_of_their_mean_size": 27.0}, "B2GP-PLYP-D3(BJ) against ωB97M-V": {"on_each_member's_sign": {"agree": 3, "disagree": 0}, "on_each_pair's_order": {"agree": 3, "disagree": 0}, "mean_difference": 0.0633, "mean_absolute_difference_as_percent_of_the_mean_size": 0.6, "mean_absolute_difference_in_changes_between_members_as_percent_of_their_mean_size": 10.8}, "CCSD(T) against ωB97M-V": {"on_each_member's_sign": {"agree": 3, "disagree": 0}, "on_each_pair's_order": {"agree": 3, "disagree": 0}, "mean_difference": 0.103, "mean_absolute_difference_as_percent_of_the_mean_size": 0.9, "mean_absolute_difference_in_changes_between_members_as_percent_of_their_mean_size": 5.4}}}, {"quantity": "the threshold at 0 K of dissociative attachment, with the electron on what remains, in eV", "methods_and_checks": ["A threshold is the least energy that an electron has to bring for the parts at rest, with no barrier or resonance calculated, and a negative one means that the step gives out energy. Single points in PySCF, in a triple-zeta basis with diffuse functions (quadruple zeta for CCSD(T)), on ωB97X-D3(BJ) structures, with a shared spin–orbit shift and, unless the value is vertical, zero-point energy. A member may never have been made. Each ion has the lowest form that any start reached. Other isomers weren't searched for, and may lie lower. Thresholds of attachment aren't checked against measurements."], "members": [{"member": "e⁻ + GaH2Br → GaH2⁻ + Br", "ωB97M-V": 2.71, "PBE0-D3(BJ)": 2.83, "r²SCAN-D4": 2.88, "B2GP-PLYP-D3(BJ)": 2.9, "CCSD(T)": 2.77}, {"member": "e⁻ + GaHBr2 → GaHBr⁻ + Br", "ωB97M-V": 1.55, "PBE0-D3(BJ)": 1.72, "r²SCAN-D4": 1.78, "B2GP-PLYP-D3(BJ)": 1.74, "CCSD(T)": 1.64}, {"member": "e⁻ + GaBr3 → GaBr2⁻ + Br", "ωB97M-V": 0.23, "PBE0-D3(BJ)": 0.41, "r²SCAN-D4": 0.47, "B2GP-PLYP-D3(BJ)": 0.41, "CCSD(T)": 0.35}], "agreement": {"margin": 0.05, "all methods": {"on_each_member's_sign": {"agree": 3, "disagree": 0}, "on_each_pair's_order": {"agree": 3, "disagree": 0}}, "PBE0-D3(BJ) against ωB97M-V": {"on_each_member's_sign": {"agree": 3, "disagree": 0}, "on_each_pair's_order": {"agree": 3, "disagree": 0}, "mean_difference": 0.157, "mean_absolute_difference_as_percent_of_the_mean_size": 10.5, "mean_absolute_difference_in_changes_between_members_as_percent_of_their_mean_size": 2.4}, "r²SCAN-D4 against ωB97M-V": {"on_each_member's_sign": {"agree": 3, "disagree": 0}, "on_each_pair's_order": {"agree": 3, "disagree": 0}, "mean_difference": 0.213, "mean_absolute_difference_as_percent_of_the_mean_size": 14.3, "mean_absolute_difference_in_changes_between_members_as_percent_of_their_mean_size": 2.8}, "B2GP-PLYP-D3(BJ) against ωB97M-V": {"on_each_member's_sign": {"agree": 3, "disagree": 0}, "on_each_pair's_order": {"agree": 3, "disagree": 0}, "mean_difference": 0.187, "mean_absolute_difference_as_percent_of_the_mean_size": 12.5, "mean_absolute_difference_in_changes_between_members_as_percent_of_their_mean_size": 0.4}, "CCSD(T) against ωB97M-V": {"on_each_member's_sign": {"agree": 3, "disagree": 0}, "on_each_pair's_order": {"agree": 3, "disagree": 0}, "mean_difference": 0.09, "mean_absolute_difference_as_percent_of_the_mean_size": 6.0, "mean_absolute_difference_in_changes_between_members_as_percent_of_their_mean_size": 2.4}}}]}